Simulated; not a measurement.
{"formula": "Ca11(CN2)2N6", "space_group": "P4_2/mnm", "property": "lattice thermal conductivity", "of": {"temperature_K": 600}, "method": {"name": "the phonons' Boltzmann equation with three-phonon, four-phonon and isotope scattering, and wave-like tunnelling between branches, on forces from r²SCAN", "program": "The DFT code, phono3py 4.13 and FourPhonon 1.3, with our own scripts for the force constants", "known_error": "In our tests near 300 K, some in PBEsol, crystals that were too anharmonic for this method or had imaginary modes came out at 0.3 to 4 times the measured value."}, "notes": ["The crystal is taken as perfectly ordered, and any mixing of its elements on one kind of site, as in a solid solution, would usually lower the conductivity, and greatly if their masses differ widely.", "An element's sites are numbered in the order in which the structure lists them.", "Wavevectors q are in the reciprocal axes of the conventional cell.", "The remaining notes are on the crystal's structure and ground state.", "The gap in r²SCAN is typically 20 to 30% too narrow, by our tests."], "caution": "Some of these results are doubtful; see the notes after them.", "values": {"conductivity_W_per_m_K": null}, "structure": {"cell": {"a": 14.449, "c": 3.594}, "sites": [["Ca", "2a", 0, 0, 0], ["Ca", "4f", 0.1671, 0.1671, 0], ["Ca", "8i", 0.1188, 0.6072, 0], ["Ca", "8i", 0.2953, 0.4801, 0], ["C", "4g", 0.1838, 0.8162, 0], ["N", "4g", 0.1234, 0.8766, 0], ["N", "4g", 0.2438, 0.7562, 0], ["N", "4g", 0.4103, 0.5897, 0], ["N", "8i", 0.0283, 0.3109, 0]], "relaxed_in": "r²SCAN", "starting_structure": "a calculated one from the Materials Project"}, "ground_state": {"method": "r²SCAN", "program": "dft", "energy_above_hull_meV_per_atom": 3, "magnetic_order": "none"}, "notes_on_the_results": {"notes": ["The conductivity isn't settled, since the calculation gives its phonons a mean width of 15.0% of their frequencies, which is too wide for the method, whose limit is 8%. That width may be the method's error, since the crystal has stiff bonds, with phonons up to 2088 cm⁻¹, and where such bonds swing, as in a molecular ion, this method can overstate four-phonon scattering. Without four-phonon scattering, whose calculated rates are unsure once they are so high, the mean width would be 3.8%. The fitted force constants give no imaginary phonon.", "The solution itself came to 1.21 W/(m K), as a mean over directions. That and the figures below may be far off, and count as no values. In our tests, crystals that were too anharmonic mostly came out at 0.4 to 0.9 times their measured conductivities, but CuI at 4 times. The force constants were fitted to the forces in 32 randomly displaced supercells, with Born charges found by perturbation theory with r²SCAN.", "By direction, the solution came to 1.01 W/(m K) in the plane of a and b, and 1.62 along c.", "The heat capacity is 2.33 MJ/(m³ K). In displacements as large as classical thermal motion's, the cubic forces are 24% of the harmonic ones. The strongest bonds set that figure, which says little of a loosely held atom. Over all the modes, most of which carry little heat, the phonons' widths are on average 15.0% of their frequencies, and would be 3.8% without four-phonon scattering. Four-phonon collisions make 46% of the scattering of those that carry the heat.", "Half of the heat is carried by phonons below 135 cm⁻¹, and nine tenths below 361, in a spectrum that reaches 2088 and whose widest gap runs from 1292 to 2025. Half is carried by free paths of over 1.2 nm, in modes that hold 2.8% of the heat capacity. Half is carried by phonons that are faster than 2.5 km/s, and half by those that live longer than 0.54 ps. These medians follow whichever modes still carry the heat, so more scattering can raise them.", "By frequency, in steps of 50 cm⁻¹ from zero, the shares of the heat are 22, 24, 8, 19, 11, 3, 2, 5 and 2%, with 3% above 450. By branch, counted from the lowest at each wavevector, the first 6 carry 8, 14, 2, 16, 1 and 1%, and the other 132 together 59%.", "These are the 8 modes with the largest shares of the heat on this mesh of 99 wavevectors, each with its number of equivalent wavevectors, its frequency, speed and lifetime, and their joint share: branch 4 at q = (0, 0, 1/11), ×2, 64 cm⁻¹, 7.3 km/s, 4.1 ps, 9.9%; branch 2 at q = (1/3, 0, 1/11), ×8, 44 cm⁻¹, 3.7 km/s, 3.8 ps, 7.8%; branch 4 at q = (1/3, 0, 0), ×4, 49 cm⁻¹, 5.9 km/s, 1.6 ps, 4.8%; branch 7 at q = (1/3, 0, 1/11), ×8, 75 cm⁻¹, 5.5 km/s, 0.49 ps, 2.2%; branch 1 at q = (1/3, 0, 1/11), ×8, 42 cm⁻¹, 3.6 km/s, 0.82 ps, 1.6%; branch 1 at q = (0, 0, 1/11), ×2, 28 cm⁻¹, 3.8 km/s, 2.2 ps, 1.4%; branch 2 at q = (0, 0, 1/11), ×2, 28 cm⁻¹, 3.8 km/s, 2.2 ps, 1.4%; branch 1 at q = (1/3, 0, 0), ×4, 22 cm⁻¹, 2.7 km/s, 2.1 ps, 1.4%. The modes nearest Γ also stand for the longer waves that the mesh misses, so their shares, and those of the lowest frequencies, depend on the mesh. The four-phonon rates are sampled at random, so the lifetime and share of a mode that is scattered mostly that way can be far off.", "It would be 1% higher with one isotope of each element, and the same by relaxation times, which treat every collision as resisting the flow. Tunnelling between modes gives 60% of it, or 0.73 W/(m K), which is left out of the shares of the heat above. Our own correction for the longest sound waves, which phono3py's mesh samples poorly, gives 6% of the conductivity. In grains of 100 nm, whose walls scatter every phonon, it is 1.18 W/(m K), or 98% as much. That includes 0.73 W/(m K) of tunnelling, which was calculated again with the walls' scattering added to the modes' widths. Of the heat in those grains, tunnelling aside, half is carried below 147 cm⁻¹ and nine tenths below 368, and the lowest three branches carry 23%. With tunnelling, the conductivity within such a grain is 1.00 W/(m K) along a, 1.00 along b and 1.56 along c. Tunnelling isn't calculated again for the mean value with one isotope of each element, but is held at 0.73 W/(m K). No value is given without four-phonon scattering, since it came out over three times as high or unphysical, as can happen where a mode has almost no three-phonon decay on the mesh.", "By the fitted force constants, the lowest optical mode at Γ is 46 cm⁻¹, moving the atoms mostly along c, with 63% of its kinetic energy on Ca (28% on Ca4 and 16% on Ca2) and 37% on N (13% on N2 and 12% on N1); and the lowest mode of the waves that double the cell, at X, is 32 cm⁻¹, moving the atoms mostly along c, with 70% of its kinetic energy on Ca (27% on Ca4 and 19% on Ca3) and 28% on N. Under 40 cm⁻¹ the fit can be off by tens of cm⁻¹, and can hide a weak instability. A mode can be low because its atoms are heavy, so these shares needn't show which atom is held most loosely.", "At 600 K its phonons are strongly damped. Heat then also shifts their frequencies, which is left out, and can change the value by a third or more. The widths and the four-phonon share may be too high, and the conductivity too low, since the crystal has stiff bonds, with phonons up to 2088 cm⁻¹, and where such bonds swing, as in a molecular ion, this method can overstate four-phonon scattering.", "A separate calculation of its harmonic spectrum, by frozen waves, found no imaginary mode at its own wavevectors."]}, "run_times": {"this_property": ["Drawing of randomly displaced supercells: 3 s on 4 vCPUs (AMD EPYC).", "r²SCAN single point, 14 runs: from 55 s (230 atoms, 1 k-point) to 4.2 min (230 atoms, 2 k-points) on 4 vCPUs, summing to 27 min.", "r²SCAN single point, 18 runs: from 22 s (230 atoms, 1 k-point) to 3.0 min (230 atoms, 2×2×2 k-mesh) on 16 vCPUs, summing to 26 min.", "r²SCAN single point, 4 runs: from 3 s (138 atoms, 5 k-points) to 5 s (184 atoms, 2×2×2 k-mesh) on one H100 GPU, summing to 16 s.", "r²SCAN DFPT permittivity and Born charges with their ground state (46 atoms, 40 k-points, further k-points of its own for the field's response): 6 s on one H100 GPU.", "phono3py and FourPhonon, phonon Boltzmann transport with three-phonon scattering and randomly sampled four-phonon processes, after a fit of force constants to given forces (46 atoms, 99 three-phonon q-points): 6.8 min on 16 vCPUs (Intel Xeon).", "Together these used 11 vCPU-hours and 22 s of an H100."]}}